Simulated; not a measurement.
{"formula": "Mg4SnSe6", "space_group": "Cc", "property": "point defect", "of": {"defect": "Sb on Sn's site"}, "method": {"name": "HSE06 supercell at one k-point, with the atoms held where r²SCAN+rVV10 left them after a search in PBEsol, and corrected for its size", "program": "VASP 6.6.1, with our DFT code for the band gap and the permittivities, and pydefect 0.10.1 for the correction"}, "notes": ["Charges from +1 to −1 were calculated, in a supercell of 66 atoms whose images lie 12.8 Å apart. There, at one mean-value k-point, away from Γ, VASP relaxed eleven defect structures with PBEsol, and then, with r²SCAN+rVV10, the best at each charge that the defect held. A relaxation stops, often at its first step in the second functional, once it is predicted to gain under 4 meV more in the first or 8 meV in the second, and that gain is counted. One that runs out of steps may have up to 50 meV left. The size correction (after Kumagai and Oba) uses a static permittivity of 9.3 to 11.1 by axis.", "Only the nearest neighbours are listed, so longer bonds may be left out.", "The remaining notes are on the crystal's structure and ground state.", "The gap in r²SCAN+rVV10 is typically 20 to 30% too narrow, by our tests."], "caution": "Some of these results are doubtful; see the notes after them.", "values": {"host_band_gap_eV": 2.68, "stable_charges": [1, -1], "further_charges_may_be_stable": true, "transition_levels": [{"charges": "+1/-1", "above_valence_band_eV": 1.88, "below_conduction_band_eV": 0.8}]}, "structure": {"cell": {"a": 12.886, "b": 7.339, "c": 13.01, "beta": 108.16}, "sites": [["Mg", "4a", 0, 0.1007, 0], ["Mg", "4a", 0.1253, 0.1031, 0.7897], ["Mg", "4a", 0.152, 0.3814, 0.4848], ["Mg", "4a", 0.3499, 0.1494, 0.1223], ["Sn", "4a", 0.4153, 0.2772, 0.7435], ["Se", "4a", 0.0331, 0.2228, 0.5891], ["Se", "4a", 0.1172, 0.2661, 0.2883], ["Se", "4a", 0.1707, 0.266, 0.9825], ["Se", "4a", 0.3288, 0.0164, 0.8035], ["Se", "4a", 0.345, 0.2156, 0.5418], ["Se", "4a", 0.3928, 0.4018, 0.2919]], "relaxed_in": "r²SCAN+rVV10", "starting_structure": "a calculated one from the Alexandria database"}, "ground_state": {"method": "r²SCAN+rVV10", "program": "our DFT code", "energy_above_hull_meV_per_atom": 100, "magnetic_order": "none"}, "notes_on_the_results": {"notes": ["VASP then ran HSE06 on three of the defect's structures and on the perfect cell, with the atoms held. Those are the states that were stable in r²SCAN or might become so, and the hybrid hasn't tested any other charge. The valence-band top is the perfect cell's highest level, moved by r²SCAN's step from its k-point to the true top, and the gap of 2.7 eV is HSE06's by our DFT code. These values leave out spin–orbit coupling, which narrows the ground state's gap by 0.07 eV.", "As the Fermi level rises through the gap, the defect's charge goes from +1 to −1. (+1/−1) lies 1.88 eV above the valence-band top and 0.80 eV below the conduction-band bottom. It takes more than one electron at once, but there the charge 0 lies 0.04 eV higher, so near that a negative U isn't shown.", "Counting from the valence-band top, the study from r²SCAN+rVV10's energies, in the same gap, has (+1/−1) at 1.81 eV.", "At a charge of +1, it has 4 Se at 2.47 to 2.52 Å, where Sn had 4 Se at 2.46 to 2.54 Å. At a charge of −1, it has 4 Se at 2.61 to 2.78 Å, where Sn had 4 Se at 2.46 to 2.54 Å, and lies 0.6 Å off the site, and one Se atom has moved 0.8 Å away from the defect's site.", "HSE06 often makes so wide a gap too narrow, by a few tenths of an eV or, in the widest, by over 2 eV, so levels may lie further from one edge or both than is given, and one just inside the true gap may be missed."], "on_the_method": {"known_error": "Twenty donors' levels were 0.13 eV from measured ones on average, but the eight deeper than 0.1 eV were 0.3 off and the worst 1.2."}}, "run_times": {"this_property": ["Our DFT code, r²SCAN single point (22 atoms, 18 k-points): 14 s on 4 vCPUs (AMD EPYC).", "Our DFT code, r²SCAN single point (22 atoms, 64 k-points): 22 s on 16 vCPUs (Intel Xeon).", "Our DFT code, r²SCAN single point with band energies, 4 runs (22 atoms): from 17 s (32 k-points, bands at 4 k-points) to 44 s (18 k-points, bands at 61 k-points) on 16 vCPUs (Intel Xeon), summing to 1.9 min.", "Our DFT code, HSE06 single point with band energies (22 atoms, 18 k-points, bands at 1 k-point): 2.5 min on 32 vCPUs (Intel Xeon).", "Our DFT code, r²SCAN DFPT Γ-point phonons, permittivity and Born charges with their ground state (22 atoms, 30 k-points, further k-points of its own for the field's response): 5.4 min on 16 vCPUs (Intel Xeon).", "pydefect, finite-size charge corrections, 12 runs: 2 to 3 s each on 4 vCPUs (Intel Xeon), summing to 31 s.", "Its runs, timed or not, include those on the perfect crystal, and the semilocal search for the defect's structures."]}}